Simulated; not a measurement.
{"formula": "B4C", "space_group": "Cm", "property": "a dopant's or impurity's charge states, levels and formation energy", "of": {"defect": "As on C's site", "site": ["C", "2a", 0.1965, 0, 0.9944]}, "series": ["Guests on C's site in B4C (Cm)", "As on C's site in different crystals"], "results": {"r²SCAN": {"method": {"name": "r²SCAN supercell at one k-point, searched from several starting structures in PBEsol, corrected for its size, and set against HSE06's band edges, with the energies of the states that are stable or nearly so from a larger supercell of 315 atoms", "program": "VASP 6.6.1 for the supercells and the alignment of the band edges, and our DFT code for the host's permittivities, gap in HSE06 and competing phases, with our own scripts for the search, the relaxations and the size correction", "known_error": "As it's run here, 16 levels of single donors were 0.12 eV from measured ones on average, or 39% of their mean depth. It gave no value for 4 more, which may be the harder ones. The tests of the method as it's run here weren't blind: the calculation, and our rules for which values count, were refined after results on those cases had been seen, though nothing was fitted to them. With earlier builds and no larger supercell, a blind test missed our pass mark on 20 donors, whose depths were 0.15 eV from measured ones on average (75% of the mean depth). Formation energies were checked only for 8 interstitial 3d metals in Si, and were 0.43 eV (16%) from measured ones on average, and mostly too low.", "formation_energies": "They are VASP's, all lowered by 0.07 eV, which is our DFT code's difference from it on single points at a charge of +1, each with its own elements. That is because VASP's PAW files here are lighter."}, "values": {"host_band_gap_in_HSE06_eV": 3.8, "stable_charges": [1, -1], "transition_levels": [{"charges": "+1/-1", "above_valence_band_eV": 3.17, "below_conduction_band_eV": 0.63}], "formation_energy_with_fermi_level_at_valence_band_top_eV": {"+1": 1.64, "0": 4.91, "-1": 7.98, "-2": 11.91, "-3": 15.96}, "formation_energy_with_fermi_level_in_mid_gap_eV": 3.54, "growth_for_these_energies": {"favours_the_defect": "most", "chemical_potentials_from_elements_at_0_K_eV": {"As": -0.51, "C": 0.0}, "in_equilibrium_with": ["elemental C", "solid B₆As from the Materials Project"]}, "capture_of_a_carrier": {"charge_before": -1, "captures": "hole", "zero_phonon_line_eV": 3.07, "relaxation_energy_eV": 0.7, "mean_phonon_energy_meV": 65, "huang_rhys_factor": null, "classical_barrier_to_nonradiative_capture_eV": 2.01, "emission_peak_if_radiative_eV": 2.37, "emission_width_at_300_K_eV": 0.54}}, "bader_charges": {"method": "Bader's partition of r²SCAN's density in our DFT code, on VASP's structures and spins, in units of e. They are usually much smaller than formal charges.", "by_the_cell's_charge": {"+1": {"guest": -0.74, "atom_that_it_replaces": -2.07, "nearest_neighbours": [{"element": "B", "count": 6, "mean_charge": 0.25, "in_the_perfect_crystal": 0.59}]}, "−1": {"guest": -0.49, "atom_that_it_replaces": -2.07, "nearest_neighbours": [{"element": "B", "count": 6, "mean_charge": 0.18, "in_the_perfect_crystal": 0.59}]}}}, "second_code": {"method": "Our DFT code repeated the stable states in r²SCAN as single points on VASP's structures and spins, with its own PAW files and its own energies of the elements. It then searched each for a lower electronic state, with the spin free and the atoms held. The structures, the band edges, any change in a larger supercell and any hydrogen-like estimate are taken from the first calculation, so those aren't checked.", "levels_above_valence_band": {"(+1/−1)": {"VASP_eV": 3.17, "dft_eV": 3.15, "difference_as_percent_of_the_gap": -0.4}}, "formation_energy_from_the_elements_in_mid_gap": {"VASP_eV": 3.09, "dft_eV": 3.02, "difference_as_percent": -2.2}, "search_by_charge": {"+1": "It found no state more than 0.05 eV lower.", "−1": "It found no state more than 0.05 eV lower."}}, "g0w0": {"method": "Our DFT code ran G₀W₀ from r²SCAN, without spin–orbit coupling, on the host's own cell, with a k-mesh of 4×4×4, and on the defect's closed shells, with the supercell's 120 sites and one k-point. A closed shell's quasiparticle gives the level with the atoms held, and our own code corrects that for the cell's size, taking its charge as a point. VASP's energy of the relaxation that follows is added where an electron leaves, and subtracted where one arrives. A level that takes several electrons at once is the mean of its steps. These levels weren't converged in the cell's size or checked against measurements, and a d or f level can depend strongly on the functional from which G₀W₀ starts.", "host's_gap_eV": 4.06, "levels": {"(+1/−1)": {"r²SCAN's_level_as_percent_of_HSE06's_gap": 84, "G₀W₀'s_level_above_its_valence_band_eV": 3.23, "as_percent_of_its_gap": 80, "steps": [{"from_charge": 1, "to_charge": 0, "G₀W₀'s_level_with_the_atoms_held_eV": 3.66, "r²SCAN's_relaxation_energy_eV": 0.26, "change_in_a_larger_supercell_eV": -0.03}, {"from_charge": -1, "to_charge": 0, "G₀W₀'s_level_with_the_atoms_held_eV": 2.2, "r²SCAN's_relaxation_energy_eV": 0.7, "change_in_a_larger_supercell_eV": 0.19}]}}}}, "HSE06": {"method": {"name": "HSE06 supercell at one k-point, with the atoms relaxed from where r²SCAN left them after a search in PBEsol, and corrected for its size, with r²SCAN's changes of energy in a larger supercell of 315 atoms", "program": "Our DFT code, after the semilocal runs in VASP 6.6.1, with our own scripts for the search, the relaxations and the size correction", "known_error": "As it's run here, 19 levels of single donors were 0.10 eV from measured ones on average, or 32% of their mean depth. It gave no value for 1 more, which may be the harder ones. The tests of the method as it's run here weren't blind: the calculation, and our rules for which values count, were refined after results on those cases had been seen, though nothing was fitted to them. With an earlier build of VASP, no larger supercell and the atoms held, a blind test missed our pass mark on 20 donors, whose depths were 0.13 eV from measured ones on average (59% of the mean depth)."}, "values": {"host_band_gap_eV": 3.81, "stable_charges": [1, -1], "transition_levels": [{"charges": "+1/-1", "above_valence_band_eV": 3.13, "below_conduction_band_eV": 0.68}]}}, "DD-RSH-CAM": {"method": {"name": "DD-RSH-CAM supercell at one k-point, with the atoms relaxed from where r²SCAN left them after a search in PBEsol, and corrected for its size, with r²SCAN's changes of energy in a larger supercell of 315 atoms", "program": "Our DFT code, after the semilocal runs in VASP 6.6.1, with our own scripts for the search, the relaxations and the size correction", "known_error": "As it's run here, 20 levels of single donors were 0.15 eV from measured ones on average, or 50% of their mean depth, and mostly too deep. The tests of the method as it's run here weren't blind: the calculation, and our rules for which values count, were refined after results on those cases had been seen, though nothing was fitted to them. With an earlier build of VASP, no larger supercell and the atoms held, a blind test missed our pass mark on 17 donors, whose depths were 0.19 eV from measured ones on average (79% of the mean depth)."}, "values": {"host_band_gap_eV": 4.02, "stable_charges": [1, -1, -3], "further_charges_may_be_stable": true, "transition_levels": [{"charges": "+1/-1", "above_valence_band_eV": 3.22, "below_conduction_band_eV": 0.8}, {"charges": "-1/-3", "above_valence_band_eV": 3.99, "below_conduction_band_eV": 0.03}]}}}, "formation_energy_from_the_elements_in_mid_gap": {"about": "The guest comes from its element at 0 K, and any atom that it replaces returns to its own, so no compound limits their chemical potentials. The Fermi level is in the middle of HSE06's gap, and each method has its own lowest charge there. The elements have r²SCAN's structures and magnetic orders in each method, but for weak moments and moves worth under 0.05 eV, and any change that r²SCAN found in a larger supercell is added in each. Unless it's noted otherwise, the r²SCAN and rev-vdW-DF2 values are VASP's, shifted by our DFT code's difference from it on single points in r²SCAN. The HSE06 value comes from the same code and supercells as its levels, with no dispersion forces. The rev-vdW-DF2 value comes from single points in VASP on r²SCAN's structures and spins, at each charge within 0.5 eV of the lowest in r²SCAN. HSE06's and rev-vdW-DF2's formation energies haven't been checked against measurements.", "r²SCAN": {"program": "VASP, shifted towards our DFT code", "charge": 1, "energy_eV": 3.02}, "HSE06": {"program": "our DFT code", "charge": 1, "energy_eV": 2.96, "by_charge_with_fermi_level_at_valence_band_top_eV": {"+1": 1.05, "−1": 7.31}}, "rev-vdW-DF2": {"program": "VASP, shifted towards our DFT code", "charge": 1, "energy_eV": 3.23}, "agreement": {"on_the_sign": "they agree", "spread_eV": 0.27, "spread_as_percent_of_the_mean_size": 9}}, "explaining_quantities": {"about": "These are for the first supercell, and the charges that came out stable, except those whose energy is only an estimate. Each functional relaxes from the last one's structure, and stops once it's predicted to gain under 8 meV more (16 in r²SCAN, after its first step), so distances may be a few hundredths of an Å off its own minimum, or still the last one's. One k-point can split bonds that should be equal, by as much as 6% for a soft centre in a narrow gap, and so a splitting of that size doesn't show a real distortion. A guest's move off its site may be false too. Orbitals are Kohn–Sham ones at the supercell's one k-point, which misses the band edges, and count from that functional's own valence-band top with no correction for the cell's charge, so they aren't transition levels. The nearest atoms needn't all be bonded.", "host_band_edges_on_r²SCAN's_structure_with_the_mean_potentials_aligned": {"r²SCAN": {"valence_band_top_eV": 0.0, "conduction_band_bottom_eV": 3.24}, "HSE06": {"valence_band_top_eV": -0.43, "conduction_band_bottom_eV": 3.37}}, "host_static_permittivity_in_r²SCAN_principal_values": [7.3, 8.0, 8.2], "r²SCAN": {"moments_and_shares": "within VASP's atomic spheres", "nearest_atoms_of_the_replaced_atom_Å": {"B": [1.66, 1.73, 1.76, 1.76, 1.76, 1.77]}, "by_charge": {"+1": {"nearest_atoms_Å": {"B": [1.86, 1.99, 1.99, 2.02, 2.02, 2.02]}, "guest_off_its_site_Å": 0.17, "largest_move_of_a_host_atom_Å": 0.35, "the_cell's_moment_μB": 0, "highest_filled_orbital": {"eV": -0.45, "percent_on_the_guest": 0}, "lowest_empty_orbital": {"eV": 3.31, "percent_on_the_guest": 5}}, "-1": {"nearest_atoms_Å": {"B": [1.96, 2.01, 2.07, 2.07, 2.15]}, "guest_off_its_site_Å": 0.28, "largest_move_of_a_host_atom_Å": 0.7, "the_cell's_moment_μB": 0, "highest_filled_orbital": {"eV": 1.64, "percent_on_the_guest": 4}, "lowest_empty_orbital": {"eV": 3.36, "percent_on_the_guest": 1}}}}, "HSE06": {"moments_and_shares": "Hirshfeld's and Voronoi's, in our DFT code", "nearest_atoms_of_the_replaced_atom_Å": {"B": [1.66, 1.73, 1.76, 1.76, 1.76, 1.76]}, "by_charge": {"+1": {"nearest_atoms_Å": {"B": [1.87, 2.0, 2.0, 2.02, 2.03, 2.03]}, "guest_off_its_site_Å": 0.18, "largest_move_of_a_host_atom_Å": 0.37, "the_cell's_moment_μB": 0, "highest_filled_orbital": {"eV": -0.49, "percent_on_the_guest": 0}, "lowest_empty_orbital": {"eV": 3.9, "percent_on_the_guest": 4}}, "-1": {"nearest_atoms_Å": {"B": [1.91, 1.96, 2.03, 2.08, 2.09, 2.16]}, "guest_off_its_site_Å": 0.29, "largest_move_of_a_host_atom_Å": 0.71, "the_cell's_moment_μB": 0, "highest_filled_orbital": {"eV": 1.72, "percent_on_the_guest": 3}, "lowest_empty_orbital": {"eV": 3.94, "percent_on_the_guest": 0}}}}, "DD-RSH-CAM": {"moments_and_shares": "Hirshfeld's and Voronoi's, in our DFT code", "nearest_atoms_of_the_replaced_atom_Å": {"B": [1.66, 1.73, 1.76, 1.76, 1.76, 1.76]}, "by_charge": {"+1": {"nearest_atoms_Å": {"B": [1.87, 2.0, 2.0, 2.03, 2.03, 2.04]}, "guest_off_its_site_Å": 0.18, "largest_move_of_a_host_atom_Å": 0.38, "the_cell's_moment_μB": 0, "highest_filled_orbital": {"eV": -0.5, "percent_on_the_guest": 0}, "lowest_empty_orbital": {"eV": 4.1, "percent_on_the_guest": 3}}, "-1": {"nearest_atoms_Å": {"B": [1.91, 1.96, 2.03, 2.08, 2.09, 2.15]}, "guest_off_its_site_Å": 0.29, "largest_move_of_a_host_atom_Å": 0.71, "the_cell's_moment_μB": 0, "highest_filled_orbital": {"eV": 1.69, "percent_on_the_guest": 3}, "lowest_empty_orbital": {"eV": 4.14, "percent_on_the_guest": 0}}, "-3": {"nearest_atoms_Å": {"B": [1.91, 1.99, 2.01, 2.02, 2.2, 2.2]}, "guest_off_its_site_Å": 0.66, "largest_move_of_a_host_atom_Å": 0.69, "the_cell's_moment_μB": 0, "highest_filled_orbital": {"eV": 2.07, "percent_on_the_guest": 9}, "lowest_empty_orbital": {"eV": 4.16, "percent_on_the_guest": 0}}}}}, "structure": {"host": {"relaxed_in": "r²SCAN", "relaxed_by": "our DFT code", "cell": {"a": 8.752, "b": 5.594, "c": 5.045, "beta": 118.81}, "sites": [["B", "2a", 0, 0, 0], ["B", "2a", 0.1853, 0, 0.6569], ["B", "2a", 0.3835, 0, 0.6313], ["B", "2a", 0.694, 0, 0.8085], ["B", "4b", 0.0249, 0.1624, 0.324], ["B", "4b", 0.1327, 0.2567, 0.1186], ["B", "4b", 0.251, 0.2543, 0.5142], ["B", "4b", 0.3567, 0.1609, 0.3041], ["C", "2a", 0.1965, 0, 0.9944], ["C", "2a", 0.5729, 0, 0.9234], ["C", "2a", 0.8176, 0, 0.701]], "starting_structure": "a calculated one from the Alexandria database"}, "defect_in_r²SCAN": {"supercell_vectors_Å": [[-4.862, 0.0, 8.841], [-8.752, -5.594, 0.0], [8.752, -5.594, 0.0]], "the_16_nearest_atoms_from_the_guest_by_charge_Å": {"+1": [["B", 0.75, 0.0, -1.7], ["B", 0.54, 0.98, 1.64], ["B", 0.54, -0.99, 1.64], ["B", -2.01, 0.0, 0.18], ["B", -1.09, -1.54, 0.72], ["B", -1.09, 1.54, 0.73], ["B", 0.29, 2.83, -0.72], ["B", 0.29, -2.84, -0.72], ["B", 2.47, 0.0, -1.59], ["B", -0.04, 0.0, 2.97], ["B", -0.94, -1.44, 2.44], ["B", -0.94, 1.44, 2.45], ["B", 1.59, 1.45, -2.11], ["B", 1.59, -1.45, -2.11], ["C", -2.78, 0.0, -1.2], ["C", -1.05, 2.84, -0.19]], "-1": [["B", 0.65, -0.17, -1.78], ["B", -1.3, 1.36, 0.52], ["B", 0.46, -1.21, 1.54], ["B", 0.89, 0.51, 1.8], ["B", -1.15, -1.64, 0.54], ["B", -2.14, -0.16, 0.01], ["B", -0.9, 1.25, 2.2], ["B", 0.16, 2.63, -0.84], ["B", -0.23, -0.21, 2.91], ["B", 2.38, -0.17, -1.74], ["C", -1.19, 2.69, -0.36], ["B", -1.03, -1.62, 2.29], ["B", 1.49, 1.27, -2.25], ["B", 1.96, 1.74, 1.49], ["B", -2.61, 0.73, 1.41], ["B", 0.2, -2.95, -0.86]]}}}, "notes": {"on all the methods": ["Charges from +1 to −3 were calculated, in a supercell of 120 atoms whose images lie 10.1 Å apart. There, at one mean-value k-point, away from Γ, VASP relaxed 134 defect structures with PBEsol, and then, with r²SCAN, the best at each charge that the defect held. A relaxation stops, often at its first step in the second functional, once it is predicted to gain under 4 meV more in the first or 8 meV in the second (16 after its first step), and that gain is counted. One that runs out of steps may have up to 50 meV left. The size correction (after Kumagai and Oba) uses a static permittivity of 7.3 to 8.2 by axis. Of the structures in PBEsol, 52 began from random distortions on the reported site, at charges of +1, 0, −1, −2 and −3, and two of these came to no usable end. Where PBEsol left other forms near the best there, the lowest few were relaxed in r²SCAN too. Last, one in PBEsol began from the best structure of a nearby charge. That stage, with its finds carried to nearby charges, lowered the first supercell's own state by 0.08 eV at 0. Each of three sites of C had its own search through the charges. The numbers here are for the site C1, on which the defect costs least in r²SCAN, to within 0.05 eV, at a charge of −1.", "The levels on the other sites are only for information, and are from r²SCAN's energies in the first supercell, counted from HSE06's valence-band top. On C2 it costs 1.54 eV more in mid-gap, and has (+1/0) at 2.76 eV; (0/−1) at 3.61 eV. On C3 it costs 1.93 eV more in mid-gap, and has (+2/+1) at 0.12 eV; (+1/0) at 2.62 eV; (0/−1) at 3.41 eV.", "Only the nearest neighbours are listed, so longer bonds may be left out.", "An element's sites are numbered in the order in which the structure lists them.", "Every value leaves out spin–orbit coupling, which in r²SCAN hardly changes the host's gap.", "The host was relaxed with its symmetry kept. On a coarser k-mesh that both codes took, VASP's gap with the supercell's PAW files differs from our DFT code's in HSE06 by −0.003 eV (−0.1%), and in DD-RSH-CAM by −0.001 eV (+0.0%).", "DD-RSH-CAM's share of exact exchange comes from the electronic permittivity in r²SCAN, and wasn't made self-consistent. Fitted to the screening in the random-phase approximation on r²SCAN's bands, its inverse range is 1.51 Å⁻¹.", "The search can still miss a lower structure. In 91 settled defects of a random sample, twelve further random starting structures at each charge that they held lowered the least energy at some Fermi level by over 0.1 eV in 11, in r²SCAN's first supercell. The median of those falls was 0.4 eV (17% of the gap), and the largest 1.9 eV. Counting unstable charges too, 27 of 424 states fell by over 0.1 eV. This record's values include no such further random structures.", "At a charge of 0, the stage with random starts replaced the search's earlier state, for a gain of under 0.5 eV. That earlier state didn't go on to any larger supercell or hybrid, where it could be the lower. ", "To scale any error here, 0.1 eV is 2.6% of this crystal's gap in HSE06. The tests and other runs of ours that the methods' notes cite mostly used earlier builds of the programs."], "on r²SCAN": ["Aligned by the mean electrostatic potential, HSE06's valence-band top lies 0.43 eV below r²SCAN's, and its conduction-band bottom 0.13 eV above r²SCAN's, whose gap is 3.24 eV with the supercell's settings. Unless it is said below, a deep level stays put while those edges move, so its depth changes by that edge's shift.", "With r²SCAN, VASP also relaxed the states that are stable or nearly so in a larger supercell, of 315 atoms whose images lie 13.3 Å apart, and corrected them likewise. That changed their energies by −0.11 eV at +1, −0.14 eV at 0, +0.05 eV at −1 and +0.01 eV at −2. The results include those changes, while the structures and the relaxation that follows a capture are the first cell's. Any other charge takes the change of the nearest one that was repeated. Counting from the valence-band top, the first cell alone gave (+1/−1) at 3.09 eV. A still larger cell might move the formation energy by up to as much again, either way.", "The level (+1/−1) takes more than one electron at once (negative U), and there the charge 0 lies 0.10 eV higher.", "At a charge of +1, it has 6 B at 1.86 to 2.02 Å, where C had 6 B at 1.66 to 1.76 Å. At a charge of −1, it has 6 B at 1.90 to 2.15 Å, where C had 6 B at 1.66 to 1.76 Å, and lies 0.3 Å off the site.", "At a charge of −1 the defect can capture a hole from the valence-band top, which frees 3.07 eV. The atoms then move, by 3.8 amu^½ Å in mass-weighted distance, and give 0.70 eV to phonons, so the emission peaks at 2.37 eV. Of that relaxation, 0.04 eV is the correction for the cell's size, mostly for the ions' polarisation beyond it. The motion and its forces are only those within the cell. By the forces that set off that motion, the phonons' mean energy is 65 meV. That makes the band 0.50 eV wide at half its height in the cold, and 0.54 eV at 300 K. The two states' parabolas cross 2.0 eV up, which is the classical barrier to capture without light. Any error in HSE06's gap passes into these energies. This capture is at the level (0/−1), 3.07 eV above the valence-band top and 0.73 eV below the conduction-band bottom. That isn't among the levels above, since the state at a charge of 0 misses being stable by 0.10 eV where it comes nearest. In that state, with one unpaired electron and 33% of the atoms' spin on one B, it has 6 B at 1.86 to 2.13 Å, where C had 6 B at 1.66 to 1.76 Å, and lies 0.3 Å off the site. Stiff modes rule the phonons' mean energy, and far softer ones the atoms' motion, so that Huang–Rhys factor can't be trusted. In our tests of an earlier version of this method in GaN, emission peaks were 0.15 to 0.9 eV too low, or 4 to 26% of its gap.", "The supercell's shape and volume were held, and the strain around this As reaches its images, so the formation energies may be too high or too low.", "The size correction reaches 1.6 eV in the first supercell, so the energy at a charge of −3 is less sure. HSE06 often makes so wide a gap too narrow, by a few tenths of an eV or, in the widest, by over 2 eV, so levels may lie further from one edge or both than is given, and one just inside the true gap may be missed. The edges' error also passes into the formation energies of charged states, and of those with a shallow or localised carrier.", "The chemical potentials rest on energies at 0 K in r²SCAN, by our DFT code, of the elements, the host and any competing phases, each relaxed within its symmetry and searched for lower magnetic states in small cells. Those phases were picked from lists of known and predicted crystals by earlier calculations and learned potentials' estimates, so one may have been missed. Unmeasured cells that seem to be only the host with a little of the guest weren't counted."], "on HSE06": ["Our DFT code then relaxed the perfect cell and five of the defect's structures in HSE06, on the same lattice. The perfect cell's atoms hardly moved. The valence-band top and the gap of 3.81 eV are HSE06's by our DFT code for the crystal's own cell, whose atoms were relaxed likewise, but on a k-mesh and with its symmetry kept. That widened the gap by 0.01 eV.", "At each structure's end our DFT code searched for a lower electronic state, with the net spin free. The atoms were held in that search, so it can miss a state that is lower only once they have moved. For the states that count it found none more than 0.03 eV lower.", "With r²SCAN, VASP also relaxed the states that are stable or nearly so in a larger supercell, of 315 atoms whose images lie 13.3 Å apart, and corrected them likewise. That changed their energies by −0.11 eV at +1, −0.14 eV at 0, +0.05 eV at −1 and +0.01 eV at −2. HSE06 wasn't run in that cell, and its energies at those charges are given the same changes. Any other charge takes the change of the nearest one that was repeated.", "As the Fermi level rises through the gap, the defect's charge goes from +1 to −1. (+1/−1) lies 3.13 eV above the valence-band top and 0.68 eV below the conduction-band bottom. It takes more than one electron at once (negative U), and there the charge 0 lies 0.15 eV higher.", "Counting from the valence-band top, the study from r²SCAN's energies, in HSE06's gap of 3.80 eV on r²SCAN's structure, has (+1/−1) at 3.17 eV.", "At a charge of +1, it has 6 B at 1.87 to 2.03 Å, where C had 6 B at 1.66 to 1.76 Å. At a charge of −1, it has 6 B at 1.91 to 2.16 Å, where C had 6 B at 1.66 to 1.76 Å, and lies 0.3 Å off the site, and one B atom has moved 0.7 Å away from the defect's site.", "The defect's own relaxation in HSE06 gained 0.02 eV at +1, 0.02 eV at 0, 0.02 eV at −1, 0.02 eV at −2 and 0.02 eV at −3.", "The following capture's numbers are only for information, and aren't settled, since one of its two states isn't counted as stable. At a charge of −1 the defect can capture a hole from the valence-band top, which frees 2.97 eV. The atoms then move, by 3.9 amu^½ Å in mass-weighted distance, and give 0.73 eV to phonons, so the emission peaks at 2.25 eV. Of that relaxation, 0.04 eV is the correction for the cell's size, mostly for the ions' polarisation beyond it. The motion and its forces are only those within the cell. By the forces that set off that motion, the phonons' mean energy is 68 meV, and so the Huang–Rhys factor is 11. That makes the band 0.52 eV wide at half its height in the cold, and 0.56 eV at 300 K. The two states' parabolas cross 1.7 eV up, which is the classical barrier to capture without light. Any error in HSE06's gap passes into these energies. This capture is at the level (0/−1), 2.97 eV above the valence-band top and 0.83 eV below the conduction-band bottom. That isn't among the levels above, since the state at a charge of 0 misses being stable by 0.15 eV where it comes nearest. In that state, with one unpaired electron and 37% of the atoms' spin on one B and one As, it has 6 B at 1.86 to 2.14 Å, where C had 6 B at 1.66 to 1.76 Å, and lies 0.3 Å off the site.", "HSE06 often makes so wide a gap too narrow, by a few tenths of an eV or, in the widest, by over 2 eV, so levels may lie further from one edge or both than is given, and one just inside the true gap may be missed."], "on DD-RSH-CAM": ["Our DFT code then relaxed the perfect cell and five of the defect's structures in DD-RSH-CAM, on the same lattice. The perfect cell's atoms hardly moved. The valence-band top and the gap of 4.02 eV are DD-RSH-CAM's by our DFT code for the crystal's own cell, whose atoms were relaxed likewise, but on a k-mesh and with its symmetry kept. That narrowed the gap by 0.01 eV. DD-RSH-CAM's share of exact exchange falls from 100% at short range to 15% at long range, which is the inverse of the crystal's electronic permittivity, and is half way between at 0.3 Å.", "At each structure's end our DFT code searched for a lower electronic state, with the net spin free. The atoms were held in that search, so it can miss a state that is lower only once they have moved. For the states that count it found none more than 0.03 eV lower.", "With r²SCAN, VASP also relaxed the states that are stable or nearly so in a larger supercell, of 315 atoms whose images lie 13.3 Å apart, and corrected them likewise. That changed their energies by −0.11 eV at +1, −0.14 eV at 0, +0.05 eV at −1 and +0.01 eV at −2. DD-RSH-CAM wasn't run in that cell, and its energies at those charges are given the same changes. Any other charge takes the change of the nearest one that was repeated.", "As the Fermi level rises through the gap, the defect's charge goes from +1 to −1, then −3. (+1/−1) lies 3.22 eV above the valence-band top and 0.80 eV below the conduction-band bottom. It takes more than one electron at once (negative U), and there the charge 0 lies 0.14 eV higher. (−1/−3) lies 3.99 eV above the valence-band top and 0.03 eV below the conduction-band bottom. It takes more than one electron at once, but there the charge −2 lies 0.00 eV higher, so near that a negative U isn't shown.", "Counting from the valence-band top, the study from r²SCAN's energies, in HSE06's gap of 3.8 eV, has (+1/−1) at 3.17 eV. That puts (+1/−1) 0.63 eV below HSE06's conduction-band bottom.", "At a charge of +1, it has 6 B at 1.87 to 2.04 Å, where C had 6 B at 1.66 to 1.76 Å. At a charge of −1, it has 6 B at 1.91 to 2.15 Å, where C had 6 B at 1.66 to 1.76 Å, and lies 0.3 Å off the site, and one B atom has moved 0.7 Å away from the defect's site. At a charge of −3, it has 6 B at 1.91 to 2.20 Å, where C had 6 B at 1.66 to 1.76 Å (of which 1 B is now 2.47 Å away), and lies 0.7 Å off the site.", "The defect's own relaxation in DD-RSH-CAM gained 0.02 eV at +1, 0.02 eV at 0, 0.02 eV at −1, 0.02 eV at −2 and 0.02 eV at −3.", "The following capture's numbers are only for information, and aren't settled, since one of its two states isn't counted as stable. At a charge of −1 the defect can capture a hole from the valence-band top, which frees 3.08 eV. The atoms then move, by 3.9 amu^½ Å in mass-weighted distance, and give 0.73 eV to phonons, so the emission peaks at 2.35 eV. Of that relaxation, 0.04 eV is the correction for the cell's size, mostly for the ions' polarisation beyond it. The motion and its forces are only those within the cell. By the forces that set off that motion, the phonons' mean energy is 67 meV, and so the Huang–Rhys factor is 11. That makes the band 0.52 eV wide at half its height in the cold, and 0.56 eV at 300 K. The two states' parabolas cross 1.9 eV up, which is the classical barrier to capture without light. Any error in DD-RSH-CAM's gap passes into these energies. This capture is at the level (0/−1), 3.08 eV above the valence-band top and 0.94 eV below the conduction-band bottom. That isn't among the levels above, since the state at a charge of 0 misses being stable by 0.14 eV where it comes nearest. In that state, with one unpaired electron and 36% of the atoms' spin on one B and one As, it has 6 B at 1.87 to 2.14 Å, where C had 6 B at 1.66 to 1.76 Å, and lies 0.3 Å off the site.", "That near the conduction-band bottom, and at so high a charge, (−1/−3) may not lie in the gap at all, given the error of the correction for the cell's size."]}, "run_times": ["HSE06 single point, with a search for lower states, in our DFT code (120 atoms): 161 s on 8 vCPUs (AMD EPYC).", "HSE06 relaxation, with a search for lower states, in our DFT code, 4 runs (120 atoms): 82 to 1,224 s each on 8 vCPUs (AMD EPYC, Intel Xeon).", "HSE06 band edges of the host in our DFT code (15 atoms): 17 s on 16 vCPUs (AMD EPYC).", "HSE06 relaxation of the host's own cell in our DFT code (15 atoms): 28 s on 8 vCPUs (AMD EPYC).", "HSE06 band edges of the host in our DFT code (15 atoms): 174 s on 8 vCPUs (Intel Xeon).", "HSE06 relaxation, with a search for lower states, in our DFT code, 3 runs (120 atoms): 13 to 17 s each on one H200.", "DD-RSH-CAM single point, with a search for lower states, in our DFT code (120 atoms): 174 s on 8 vCPUs (AMD EPYC).", "DD-RSH-CAM relaxation, with a search for lower states, in our DFT code, 4 runs (120 atoms): 95 to 1,824 s each on 8 vCPUs (AMD EPYC, Intel Xeon).", "DD-RSH-CAM band edges of the host in our DFT code (15 atoms): 22 s on 16 vCPUs (AMD EPYC).", "DD-RSH-CAM relaxation of the host's own cell in our DFT code (15 atoms): 44 s on 8 vCPUs (AMD EPYC).", "DD-RSH-CAM band edges of the host in our DFT code (15 atoms): 63 s on 8 vCPUs (AMD EPYC).", "DD-RSH-CAM relaxation, with a search for lower states, in our DFT code, 3 runs (120 atoms): 18 to 23 s each on one H200.", "HSE06 single point, with a search for lower states, in our DFT code (120 atoms): 11 s on one H200.", "DD-RSH-CAM single point, with a search for lower states, in our DFT code (120 atoms): 16 s on one H200.", "HSE06 single point of a reference in our DFT code, 2 runs (2 to 4 atoms): 16 to 54 s each on 8 vCPUs (AMD EPYC).", "r²SCAN single point, with a search for lower states, in our DFT code, 3 runs (120 atoms): 28 to 45 s each on 8 vCPUs (AMD EPYC).", "r²SCAN single point of a reference in our DFT code, 2 runs (2 to 4 atoms): 4 to 5 s each on 8 vCPUs (AMD EPYC).", "G₀W₀ of the host in our DFT code (15 atoms): 17 s on 16 vCPUs (AMD EPYC).", "G₀W₀ of a doped supercell in our DFT code, 2 runs (120 atoms): 29 to 31 s each on 16 vCPUs (AMD EPYC)."]}